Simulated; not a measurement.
{"property": "binding energies and charge levels of a defect pair", "host": "monoclinic HfO₂", "formula": "HfO2", "space_group": "P2_1/c", "defect": "Nb on a site of Hf next to Zr on a site of Hf", "symbol": "Nb_Hf–Zr_Hf", "method": "The defects' values and the gaps are calculated by DFT, and not measured. The main ones are the hybrid HSE06's, with PBE0's and r²SCAN's beside them where those were obtained. The program is the DFT code, a plane-wave PAW code, at 420 eV, with one mean-value k-point in each supercell. In every functional the cell is held at r²SCAN's lattice, and the host's sites and the distances between them are r²SCAN's. At each charge r²SCAN relaxed many starts in the small cell (sites, bonds made or broken, spins and random moves), and the best of those in the main cell. HSE06 then relaxed the best few at the charges that might be stable, with further starts where a carrier might settle on one atom. PBE0, whose gap is wider, relaxed HSE06's lowest states again. Charged cells have Kumagai and Oba's correction (Phys. Rev. B 89, 195205), by our own code, with the static permittivity. Band edges are the perfect crystal's in the same functional, a hybrid's from a coarse mesh plus r²SCAN's change to a fine one, and they aren't shifted to the measured gap. As a check of the size, r²SCAN's lowest structures were relaxed again in the large cell. There is no spin–orbit coupling, dispersion term or vibrational energy. Each run's spin is collinear and fixed. Open shells with no net spin were tried only on dangling bonds in a covalent crystal, or where some moments had turned over by themselves. Holes on separate anions were mostly tried only with parallel spins, so their net spin is undecided.", "known_error": "Against 60 measured levels of pairs, most of them in Si and none a deep one in an oxide, this method's HSE06 missed by 0.09 eV on average and by at most 0.42, so close levels or spins may be in the wrong order, and 14 of the 60 came out metastable or at or beyond a band's edge. Against 18 measured binding energies HSE06 missed by 0.21 eV on average and by at most 0.74, nearly always binding too strongly. Other functionals' values weren't checked against measurements. Levels in wide-gap oxides and nitrides are probably less sure, since they move with the share of exact exchange. The large cell moved about 95% of r²SCAN's levels and bindings by 0.09 eV or less, though it tends to move a layered host's further. Searching 61 defects again, with three times the random moves, found a lower state in HSE06 for 5 of them, by 0.2 to 0.5 eV, and at 7 of 183 stable charges.", "definitions": "The two parts are nearest neighbours of their kinds of site, and an interstitial lies beside its partner or on an atom beside it. A binding energy is the separate parts' energy less the pair's, so it's positive where they attract. At a fixed charge the parts share it in the cheapest way that their counted states allow, which may leave a hole (h⁺) or an electron (e⁻) to the crystal. At a given Fermi level each has its own stable charge, and electrons come and go at that level. A neutral defect is the lowest of its neutral state and its charged ones with their carriers given to the crystal, at the band's edge or self-trapped. Each charge has the lowest sites, shape and spin that were found for it, so a level may join states on unlike sites. Levels are thermodynamic. Stable charges, structures and unlabelled values are HSE06's. A level at or just beyond an edge is of a localised state, and may lie inside the real gap, above all where HSE06's is too narrow. Another functional's values are for the same charges, from its own valence band, and may lie outside its own gap. They're left out where no such state was obtained in it, or its lowest isn't counted. A state isn't counted if a carrier has over 30% of its weight spread on the far half of the atoms, so shallow, hydrogen-like levels are missing, and such a donor or acceptor shows as charged across the gap. Nor is one in which the host breaks down at an extreme charge, by joining its anions with more holes than the parts bring or by further atoms leaving their sites, though most that have a milder charge's shape do count, as do most pairs with v_O at +2. Such states weren't searched in full. A state's energy is its cell's less the perfect cell's, with its electrons exchanged at the valence band's top and no reservoir for its atoms. Its nearest atoms are in Å from its middle. An atom's moment is the spin in its share of the cell, which can be a neighbour's dangling bond's. A small v is a vacancy.", "band_gap_eV": {"HSE06": 5.69, "PBE0": 6.45, "r2SCAN": 4.59}, "binding_energies": {"at_fixed_charge": [{"reaction": "Nb_Hf(+1) + Zr_Hf(0) → Nb_Hf–Zr_Hf(+1)", "binding_eV": {"HSE06": 0.01, "PBE0": 0.01, "r2SCAN": 0.01, "r2SCAN_in_the_large_cell": 0.01}}, {"reaction": "Nb_Hf(0) + Zr_Hf(0) → Nb_Hf–Zr_Hf(0)", "binding_eV": {"HSE06": 0.01, "PBE0": 0.01, "r2SCAN": 0.01, "r2SCAN_in_the_large_cell": 0.01}}, {"reaction": "Nb_Hf(-1) + Zr_Hf(0) → Nb_Hf–Zr_Hf(-1)", "binding_eV": {"HSE06": 0.03, "PBE0": 0.03, "r2SCAN": 0.03, "r2SCAN_in_the_large_cell": 0.03}}], "by_fermi_level_in_HSE06": [{"fermi_level": "the host's own trapped hole's", "reaction": "Nb_Hf(+1) + Zr_Hf(0) → Nb_Hf–Zr_Hf(+1)", "binding_eV": {"HSE06": 0.01}}, {"fermi_level": "mid-gap", "reaction": "Nb_Hf(+1) + Zr_Hf(0) → Nb_Hf–Zr_Hf(+1)", "binding_eV": {"HSE06": 0.01}}, {"fermi_level": "the conduction band's bottom", "reaction": "Nb_Hf(-1) + Zr_Hf(-1) → Nb_Hf–Zr_Hf(-1) + e⁻", "binding_eV": {"HSE06": -0.08}}], "between_neutral_defects_in_HSE06": {"binding_eV": {"HSE06": 0.01}, "with_their_carriers_in_the_crystal": []}, "further_apart_in_r2SCAN": {"charge": 1, "about": "Some pairings beyond nearest neighbours, on the nearest pair's kinds of site, each relaxed once at its spin, with no search. A negative energy means that it's bound more strongly.", "pairings": [{"sites_apart_Å": 4.54, "energy_above_the_nearest_pair_eV": {"r2SCAN": 0.01}}]}}, "stable_charges_in_HSE06": [1, 0, -1], "charge_transition_levels": [{"transition": "(+1/0)", "above_valence_band_eV": {"HSE06": 3.75, "PBE0": 4.13, "r2SCAN": 3.16, "r2SCAN_in_the_large_cell": 3.15}, "below_conduction_band_in_HSE06_eV": 1.94}, {"transition": "(0/-1)", "above_valence_band_eV": {"HSE06": 4.49, "PBE0": 4.88, "r2SCAN": 3.74, "r2SCAN_in_the_large_cell": 3.74}, "below_conduction_band_in_HSE06_eV": 1.2}], "parts_alone": {"Nb_Hf": {"stable_charges_in_HSE06": [1, 0, -1], "charge_transition_levels": [{"transition": "(+1/0)", "above_valence_band_eV": {"HSE06": 3.75, "PBE0": 4.13, "r2SCAN": 3.15, "r2SCAN_in_the_large_cell": 3.15}, "below_conduction_band_in_HSE06_eV": 1.94}, {"transition": "(0/-1)", "above_valence_band_eV": {"HSE06": 4.51, "PBE0": 4.9, "r2SCAN": 3.76, "r2SCAN_in_the_large_cell": 3.76}, "below_conduction_band_in_HSE06_eV": 1.17}]}, "Zr_Hf": {"stable_charges_in_HSE06": [0, -1], "charge_transition_levels": [{"transition": "(0/-1)", "above_valence_band_eV": {"HSE06": 5.58, "PBE0": 5.99, "r2SCAN": 4.71}, "below_conduction_band_in_HSE06_eV": 0.11}]}}, "states": [{"method": "HSE06", "charge": 1, "stable_for_fermi_levels_eV": [0.0, 3.75], "net_spin_μB": 0, "structure": "One Nb lies on a 7-fold site of Hf, with 7 O at 1.91 to 2.25 Å. One Zr lies on a 7-fold site of Hf, with 7 O at 2.04 to 2.25 Å. Those two atoms are 3.41 Å apart.", "energy_eV": {"HSE06": 22702.575}, "of_which_Kumagai_Oba_correction_eV": -0.049, "nearest_atoms": ["Nb -0.20 -1.07 1.31", "Zr 0.20 1.07 -1.31", "O 0.93 0.32 0.65", "O 1.39 -2.16 1.59", "O 1.38 -0.44 -2.00", "O 1.91 2.14 -0.96", "O -0.84 -2.50 -0.01", "O 0.49 -0.47 3.16", "O -1.72 -0.02 2.24", "O -0.45 2.53 -2.70", "O -1.32 -0.08 -0.28", "O -0.93 0.02 -2.92", "O -1.28 -2.62 2.53", "O -0.88 2.61 -0.08"]}, {"method": "HSE06", "charge": 0, "stable_for_fermi_levels_eV": [3.75, 4.49], "net_spin_μB": 1, "structure": "One Zr lies on a 7-fold site of Hf, with 7 O at 2.04 to 2.26 Å. One Nb lies on a 7-fold site of Hf, with 7 O at 2.00 to 2.25 Å. Those two atoms are 3.91 Å apart. Its largest moments, in μB, are 0.76 on Nb.", "energy_eV": {"HSE06": 22706.326}, "of_which_Kumagai_Oba_correction_eV": 0, "nearest_atoms": ["Zr 1.44 -1.31 -0.23", "Nb -1.44 1.31 0.23", "O -0.29 2.76 -0.51", "O 0.23 0.17 0.50", "O -0.26 -2.42 -0.53", "O -0.73 1.92 2.07", "O 0.71 -0.66 -2.13", "O -3.01 2.39 1.20", "O -2.06 -0.19 -1.19", "O 2.11 -2.79 1.19", "O 3.02 -0.19 -1.21", "O -2.56 2.32 -1.41", "O 2.57 -0.26 1.41", "O -2.52 -0.26 1.42", "O 2.55 -2.87 -1.43"]}, {"method": "HSE06", "charge": -1, "stable_for_fermi_levels_eV": [4.49, 5.69], "net_spin_μB": 2, "structure": "One Zr lies on a 7-fold site of Hf, with 7 O at 1.99 to 2.28 Å. One Nb lies on a 7-fold site of Hf, with 7 O at 2.10 to 2.27 Å. Those two atoms are 3.92 Å apart. Its largest moments, in μB, are 1.46 on Nb.", "energy_eV": {"HSE06": 22710.816}, "of_which_Kumagai_Oba_correction_eV": 0.229, "nearest_atoms": ["Zr 1.46 1.29 -0.24", "Nb -1.46 -1.29 0.24", "O -0.22 0.25 -0.54", "O 0.32 2.84 0.49", "O 0.32 -2.39 0.50", "O -0.66 -0.61 2.09", "O 0.74 1.97 -2.14", "O 2.15 -0.18 1.18", "O 3.06 2.43 -1.22", "O -2.07 -2.81 -1.26", "O -3.06 -0.15 1.25", "O -2.52 -2.88 1.42", "O 2.59 -0.26 -1.44", "O -2.58 -0.23 -1.43", "O 2.62 2.35 1.42"]}, {"method": "HSE06", "charge": -2, "stable_for_fermi_levels_eV": null, "net_spin_μB": 1, "structure": "One Nb lies on a 7-fold site of Hf, with 7 O at 2.10 to 2.28 Å. One Zr lies on a 7-fold site of Hf, with 7 O at 2.08 to 2.30 Å. Those two atoms are 3.37 Å apart. Its largest moments, in μB, are 1.46 on Nb and -0.41 on Zr. With opposed moments it may be a broken-symmetry stand-in, in which case the true spin state and the gaps to other spins may differ.", "energy_eV": {"HSE06": 22716.587}, "of_which_Kumagai_Oba_correction_eV": 0.631}, {"method": "HSE06", "charge": -3, "stable_for_fermi_levels_eV": null, "net_spin_μB": 0, "structure": "One Nb lies 0.48 Å from a 7-fold site of Hf, with 7 O at 2.01 to 2.65 Å and 1 Zr at 2.73 Å. One Zr lies on a 7-fold site of Hf, with 7 O at 2.03 to 2.48 Å and 1 Nb at 2.73 Å. Those two atoms are 2.73 Å apart.", "energy_eV": {"HSE06": 22722.399}, "of_which_Kumagai_Oba_correction_eV": 1.212}, {"method": "HSE06", "charge": -4, "stable_for_fermi_levels_eV": null, "net_spin_μB": 1, "structure": "One Nb lies 0.57 Å from a 7-fold site of Hf, with 6 O at 2.08 to 2.73 Å and 1 Zr at 2.70 Å. One Zr lies on a 7-fold site of Hf, with 7 O at 2.02 to 2.50 Å and 1 Nb at 2.70 Å. Those two atoms are 2.70 Å apart. Its largest moments, in μB, are 0.74 on Nb.", "energy_eV": {"HSE06": 22728.336}, "of_which_Kumagai_Oba_correction_eV": 1.965}, {"method": "HSE06", "charge": -5, "stable_for_fermi_levels_eV": null, "net_spin_μB": 0, "structure": "One Nb lies 0.48 Å from a 7-fold site of Hf, with 7 O at 2.03 to 2.65 Å and 1 Hf at 2.76 Å. One Zr lies on a 7-fold site of Hf, with 7 O at 2.09 to 2.31 Å. Those two atoms are 4.07 Å apart.", "energy_eV": {"HSE06": 22734.943}, "of_which_Kumagai_Oba_correction_eV": 2.718}], "search": {"charges_tried": [-5, -4, -3, -2, -1, 0, 1, 2, 3], "r2SCAN_relaxations_in_the_small_cell": 448, "r2SCAN_relaxations_in_the_main_cell": 44, "HSE06_relaxations": 28}, "host_crystal": {"lattice": "relaxed in r²SCAN", "primitive_cell_Å": ["5.1140 0.0000 -0.0063", "0.0000 5.1815 0.0000", "-0.8642 0.0000 5.2243"], "atoms_Å": ["Hf 0.8923 0.2168 1.5230", "Hf 3.3574 4.9648 3.6950", "Hf 3.7896 2.8075 1.0828", "Hf 0.4602 2.3740 4.1351", "O -0.1845 3.8465 2.7241", "O 4.4343 1.3350 2.4938", "O 4.0022 1.2557 5.1060", "O 0.2476 3.9258 0.1120", "O 1.6318 0.8613 3.4243", "O 2.6180 4.3202 1.7937", "O 2.1859 3.4521 4.4058", "O 2.0639 1.7294 0.8121"], "static_permittivity_in_r2SCAN_xx_yy_zz": [19.8, 18.3, 15.0], "supercells": {"small": {"atoms": 96, "nearest_image_Å": 10.6}, "main": {"atoms": 144, "nearest_image_Å": 12.4, "matrix": [[-1, 2, -1], [1, 2, 1], [2, -1, -1]], "k_point": [0.23, -0.23, -0.208]}, "large": {"atoms": 288, "nearest_image_Å": 15.9}}}, "notes_on_the_results": {"notes_with_values_in_HSE06_unless_they_name_another_method": ["In HSE06 the host traps a hole by itself, 0.10 eV from the band's edge, so a further one that a defect holds no more than 0.05 eV deeper isn't counted."]}, "run_times": ["search of many r²SCAN relaxations, four at a time, in the small cell, 12 runs (96 atoms): 1,662 to 8,540 s each on 16 vCPUs (AMD EPYC, Intel Xeon).", "r²SCAN relaxation, in the main cell, 46 runs: 79 to 1,267 s each on 8 vCPUs (AMD EPYC, Intel Xeon).", "HSE06 band edges, in the primitive cell (12 atoms): 17 s on 32 vCPUs (AMD EPYC).", "r²SCAN band edges, in the primitive cell, 2 runs (12 atoms): 8 to 42 s each on 32 vCPUs (AMD EPYC).", "HSE06 relaxation, in the main cell, 29 runs: 7 to 29 s each on one H100.", "r²SCAN relaxation, in the large cell: 94 s on 32 vCPUs (AMD EPYC).", "r²SCAN relaxation, in the large cell, 5 runs: 7 to 13 s each on one H100.", "PBE0 relaxation, in the main cell, 7 runs: 7 to 20 s each on one H100.", "PBE0 band edges, in the primitive cell (12 atoms): 15 s on 32 vCPUs (AMD EPYC)."]}